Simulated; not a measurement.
{"formula": "AgTaS3", "space_group": "Cmcm", "property": "Seebeck coefficient against doping and temperature", "of": {"carriers": "electrons"}, "method": {"name": "Boltzmann equation at a constant relaxation time, on r²SCAN's bands with spin–orbit coupling", "program": "The DFT code and BoltzTraP2 26.3.1", "known_error": "In our tests on six undoped semimetals at 300 K, it had the wrong sign in four, and missed the measured coefficients by 9 to 177 μV/K. In later tests with the DFT code on ScAs and WSi₂, whose bands overlap by over 1 eV, it had the right signs, and missed their small coefficients by up to 7 μV/K. In our tests on 18 doped crystals with gaps under 1 eV in r²SCAN, it missed 76 measured coefficients by 24 μV/K in the median, and nine in ten by under 100."}, "notes": ["BoltzTraP2 interpolated the bands from 177 k-points that symmetry leaves distinct, and misses further points near the edges by about 1 meV.", "The undoped values hang on the gap, and the coefficient above all on the assumption that electrons and holes have the same relaxation time.", "Each mass is that of one parabolic band with as many electrons and the same conductivity or Seebeck coefficient. Those are of the electrons alone, and count the undoped crystal's own among them.", "The values without an axis are for grains of all orientations side by side.", "While one sign of carrier conducts, the coefficient depends on how the relaxation time changes with energy, and not on its length. The second set of values has scattering in proportion to the density of states, which in doped crystals missed measurements by more, nearly always falling short, and sometimes had the wrong sign.", "Doping only moves the Fermi level in the static crystal's bands, which is crude at 10²¹ per cm³. Phonon drag and polarons are left out, and whether the crystal can be so doped or so heated isn't calculated.", "The remaining notes are on the crystal's structure and ground state.", "A real form can lie above another if it is made at high pressure or temperature. DFT can also misrank two forms, as r²SCAN puts rutile above anatase, and hcp Co above bcc.", "r²SCAN puts Cu's and Ag's filled d levels too high, so such a compound's gap is typically 0.6 to 1.1 eV too narrow, and can close."], "caution": "Some of these results are doubtful; see the notes after them.", "structure": {"cell": {"a": 3.387, "b": 14.137, "c": 7.781}, "sites": [["Ag", "4a", 0, 0, 0], ["Ta", "4c", 0, 0.2627, 0.25], ["S", "4c", 0, 0.8962, 0.25], ["S", "8f", 0, 0.3266, 0.5707]], "relaxed_in": "r²SCAN", "starting_structure": "a calculated one from the Materials Project"}, "values": {"net_doping_per_cm3": [1e+18, 1e+19, 1e+20, 1e+21], "seebeck_coefficient_microvolt_per_K": {"300 K": [16, -86, -72, -28], "600 K": [25, -10, -117, -54], "900 K": [25, 9, -105, -78]}, "seebeck_coefficient_with_scattering_by_density_of_states_microvolt_per_K": {"300 K": [-7, -66, -36, -5], "600 K": [11, -8, -58, -5], "900 K": [20, 13, -40, -8]}, "seebeck_coefficient_by_axis_microvolt_per_K": {"a": {"300 K": [-71, -132, -73, -36], "600 K": [-53, -83, -133, -70], "900 K": [-57, -73, -153, -100]}, "b": {"300 K": [-67, -138, -76, -27], "600 K": [-43, -75, -128, -52], "900 K": [-32, -49, -133, -74]}, "c": {"300 K": [73, -39, -69, -22], "600 K": [77, 46, -101, -41], "900 K": [78, 65, -61, -60]}}, "conductivity_over_relaxation_time_1e18_per_ohm_m_s": {"300 K": [0.75, 0.87, 4.8, 33], "600 K": [2.3, 2.3, 4.8, 32], "900 K": [4.4, 4.4, 5.6, 30]}, "conductivity_over_relaxation_time_by_axis_1e18_per_ohm_m_s": {"a": {"300 K": [0.45, 0.63, 3.8, 34], "600 K": [1.4, 1.5, 3.8, 33], "900 K": [2.7, 2.8, 4.4, 32]}, "b": {"300 K": [0.46, 0.64, 4.2, 29], "600 K": [1.5, 1.6, 4.2, 28], "900 K": [3.0, 3.1, 4.7, 26]}, "c": {"300 K": [1.3, 1.3, 6.4, 36], "600 K": [4.0, 3.9, 6.4, 34], "900 K": [7.4, 7.2, 7.7, 32]}}, "undoped_seebeck_coefficient_microvolt_per_K": {"300 K": 29, "600 K": 28, "900 K": 27}, "undoped_seebeck_coefficient_with_scattering_by_density_of_states_microvolt_per_K": {"300 K": 2, "600 K": 13, "900 K": 21}, "undoped_seebeck_coefficient_by_axis_microvolt_per_K": {"a": {"300 K": -59, "600 K": -49, "900 K": -55}, "b": {"300 K": -53, "600 K": -39, "900 K": -30}, "c": {"300 K": 85, "600 K": 80, "900 K": 80}}, "undoped_conductivity_over_relaxation_time_1e18_per_ohm_m_s": {"300 K": 0.75, "600 K": 2.3, "900 K": 4.4}, "undoped_conductivity_over_relaxation_time_by_axis_1e18_per_ohm_m_s": {"a": {"300 K": 0.44, "600 K": 1.4, "900 K": 2.7}, "b": {"300 K": 0.45, "600 K": 1.5, "900 K": 3.0}, "c": {"300 K": 1.4, "600 K": 4.1, "900 K": 7.5}}, "undoped_carriers_of_each_sign_per_cm3": {"300 K": 6.3e+18, "600 K": 2.2e+19, "900 K": 4.5e+19}, "fermi_level_above_the_conduction_band_bottom_eV": {"300 K": [0.0, 0.02, 0.14, 0.46], "600 K": [0.0, 0.01, 0.12, 0.45], "900 K": [0.0, 0.01, 0.1, 0.43]}, "conductivity_mass_in_electron_masses": {"300 K": [0.52, 0.52, 0.59, 0.85], "600 K": [0.58, 0.58, 0.62, 0.89], "900 K": [0.65, 0.65, 0.68, 0.94]}, "seebeck_mass_in_electron_masses": {"300 K": [0.51, 0.51, 0.54, 0.94], "600 K": [0.54, 0.54, 0.58, 0.92], "900 K": [0.61, 0.61, 0.64, 0.91]}, "highest_power_factor_over_relaxation_time_1e10_W_per_m_K2_s": {"300 K": 3.1, "600 K": 10, "900 K": 19}, "doping_at_that_power_factor_per_cm3": {"300 K": 7e+20, "600 K": 7e+20, "900 K": 7e+20}, "seebeck_coefficient_at_that_power_factor_microvolt_per_K": {"300 K": -36, "600 K": -67, "900 K": -91}, "with_a_coefficient_of_at_least_100_microvolt_per_K": {"highest_power_factor_over_relaxation_time_1e10_W_per_m_K2_s": {"300 K": 2.6, "600 K": 8.2, "900 K": 19}, "doping_at_that_power_factor_per_cm3": {"300 K": 5e+19, "600 K": 2e+20, "900 K": 5e+20}, "seebeck_coefficient_at_that_power_factor_microvolt_per_K": {"300 K": -101, "600 K": -100, "900 K": -101}}, "gap_of_these_bands_eV": 0.02}, "ground_state": {"method": "r²SCAN", "program": "dft", "energy_above_hull_meV_per_atom": 11, "magnetic_order": "none"}, "notes_on_the_results": {"notes": ["The undoped crystal's own electrons and holes change the coefficient by 10 μV/K or more up to 10¹⁹ per cm³ at 300 K, up to 10²⁰ at 600 K and up to 10²⁰ at 900 K, and the second set's often at heavier doping and lower temperature too. Those values, of which some even have their sign reversed, hang on the gap, and on giving electrons and holes the same relaxation time. r²SCAN usually makes a gap too narrow. HSE06 gives these bands a gap of 0.41 eV.", "The bands have a gap of 0.02 eV, against a gap or overlap of under 0.05 eV without spin–orbit coupling. A narrow gap or an overlap can change much with the method, and these results with it.", "Within 0.3 eV of their bottom, the conduction bands have minima at Γ (one valley).", "If the real crystal has a gap, even HSE06 may leave it too narrow or closed, since the structure was relaxed without one, which can move the bonds that set it.", "The highest power factor is sought among the dopings of 10¹⁷ to 10²¹ per cm³ that give the coefficient the carriers' own sign, and leave the Fermi level within 0.5 eV of the gap. At 300, 600 and 900 K its coefficient is under 100 μV/K in size, so the carriers' own conduction of heat would leave a poor thermoelectric.", "The remaining notes are on the crystal's structure and ground state.", "The crystal's relaxation began in space group Cmc2_1 with 10 atoms in the primitive cell, and ended within 0.03 Å of the higher symmetry of space group Cmcm.", "The crystal lies 11 meV per atom above another structure of this formula, one from our own calculations in space group P-1."]}, "run_times": {"this_property": ["r²SCAN+SOC single point with band energies, 3 runs (10 atoms, 270 k-points): from 29 s (bands at 54 k-points) to 36 s (bands at 80 k-points) on 16 vCPUs (AMD EPYC), summing to 95 s.", "BoltzTraP2, band interpolation and Boltzmann transport (10 atoms, 7 bands, 177 irreducible k-points): 3 s on 4 vCPUs (AMD EPYC).", "BoltzTraP2, band interpolation and search for valleys (10 atoms, 7 bands, 177 irreducible k-points): 3 s on 4 vCPUs (AMD EPYC).", "Together these used 26 vCPU-minutes."]}}